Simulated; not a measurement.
{"formula": "PdAu2F8", "space_group": "C2/m", "property": "lattice thermal conductivity", "of": {"temperature_K": 300}, "method": {"name": "harmonic phonons by finite displacements in r²SCAN+rVV10", "program": "Our DFT code for the forces and phonopy 4.13 for the interpolation, with our own scripts for the force constants and sums", "known_error": "In our tests of r²SCAN, 11 of 136 crystals with a measured structure had an imaginary mode, and in 7 crystals whose lowest mode was at 20i to 73i cm⁻¹, VASP's lay within 9 cm⁻¹ of it."}, "notes": ["Wavevectors q are in the reciprocal axes of the conventional cell.", "The values leave out spin–orbit coupling.", "The remaining notes are on the crystal's structure and ground state.", "Without a U, the gap in r²SCAN+rVV10 of a compound with moments on an open d shell can be several times too narrow.", "With spin–orbit coupling a gap in r²SCAN+rVV10 is usually too narrow, so it needn't be nearer the real one than the gap without.", "r²SCAN+rVV10 can choose the wrong magnetic order, or give one to a crystal that really has none."], "caution": "Some of these results are doubtful; see the notes after them.", "structure": {"cell": {"a": 8.854, "b": 7.364, "c": 4.887, "beta": 102.06}, "sites": [["Pd", "2a", 0, 0, 0], ["Au", "4i", 0.3162, 0, 0.5328], ["F", "4i", 0.1862, 0, 0.8287], ["F", "4i", 0.4495, 0, 0.2399], ["F", "8j", 0.1115, 0.171, 0.2682]], "relaxed_in": "r²SCAN+rVV10", "starting_structure": "a calculated one from the Alexandria database"}, "values": {"conductivity_W_per_m_K": null}, "ground_state": {"method": "r²SCAN+rVV10", "program": "our DFT code", "energy_above_hull_meV_per_atom": 112, "magnetic_order": "antiferromagnetic"}, "notes_on_the_results": {"notes": ["No conductivity was calculated, since the Boltzmann equation needs every phonon to be real.", "There are imaginary modes at 6 of the 6 wavevectors that were calculated. The lowest calculated mode is 102i cm⁻¹ at the zone-boundary point q = (1, 0, 0). It has 80% of its kinetic energy on F and 20% on Au. F moves furthest. So the crystal would distort at 0 K, unless zero-point motion prevents it. Heat can make such a structure stable, which harmonic phonons can't show.", "The remaining notes are on the crystal's structure and ground state.", "Another structure of this formula, a measured one (COD 1510405) in space group P2_1/c, lies 84 meV per atom below the crystal.", "Against the structure on which the magnetic orders were first compared, the lowest one's relaxation shifts atoms by up to 0.11 Å."]}, "run_times": {"this_property": ["Our DFT code, r²SCAN+rVV10 single point, 92 runs (spin-polarised): from 20 s (11 atoms, 384 k-points) to 3.5 min (22 atoms, 192 k-points) on 16 vCPUs, summing to 2.3 h.", "Our DFT code, PBEsol+U single point, 5 runs (11 atoms, spin-polarised): from 8 s (30 k-points, light settings) to 47 s (256 k-points) on 4 vCPUs (Intel Xeon), summing to 1.7 min.", "Our DFT code, PBEsol+U search for the lowest filling of the orbitals, 2 runs (11 atoms, 18 k-points, spin-polarised, light settings): 8 to 15 s each on 4 vCPUs (Intel Xeon).", "Our DFT code, PBEsol+U relaxation, 3 runs (11 atoms, spin-polarised): from 26 s (256 k-points, 2 steps) to 61 s (120 k-points, 11 steps) on 16 vCPUs (Intel Xeon), summing to 2.0 min.", "Our DFT code, PBEsol+U single point with band energies, 3 runs (11 atoms, 256 k-points, spin-polarised): from 14 s (bands at 234 k-points) to 31 s (bands at 34 k-points) on 16 vCPUs, summing to 64 s.", "Our DFT code, PBEsol+U DFPT permittivity and Born charges with their ground state (11 atoms, 256 k-points, further k-points of its own for the field's response, spin-polarised): 5.2 min on 16 vCPUs (Intel Xeon).", "phonopy, phonon spectrum and thermal properties from given force constants (11 atoms): 6 s on 4 vCPUs (AMD EPYC).", "phonopy, phonon density of states from given force constants (11 atoms): 3 s on 4 vCPUs (AMD EPYC).", "Together these used 39 vCPU-hours."]}}